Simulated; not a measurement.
{"formula": "Y2Zn3In3", "space_group": "Pmmm", "property": "electric field gradients and quadrupole couplings", "method": {"name": "r²SCAN", "program": "dft", "known_error": "In our tests on 74 crystals, 83 quadrupole couplings of various elements lay typically 10% from the measured ones, and within 25% four times in five, though small ones can be far off."}, "notes": ["The gradients are for atoms at rest. Vzz is the tensor's principal value of largest size. A coupling is the size of eQVzz/h, for the isotope's tabulated quadrupole moment Q (Stone, IAEA, INDC(NDS)-0833, 2021). A site's number counts its element's sites in the structure's order.", "Spin–orbit coupling is left out, which can move the gradients at and beside In. In our tests it moved some heavy elements' by next to nothing, and Bi's in Bi₂Se₃ by over half."], "caution": "Some of these results are doubtful; see the notes after them.", "values": {"sites": {"Y": {"Vzz_1e21_V_per_m2": -0.56, "asymmetry": 0.77}, "Zn1": {"Vzz_1e21_V_per_m2": 2.56, "asymmetry": 0.32, "isotope": "67Zn", "quadrupole_coupling_size_MHz": 7.57, "highest_NQR_line_MHz": 2.23}, "Zn2": {"Vzz_1e21_V_per_m2": 2.87, "asymmetry": 0.19, "isotope": "67Zn", "quadrupole_coupling_size_MHz": 8.46, "highest_NQR_line_MHz": 2.52}, "In1": {"Vzz_1e21_V_per_m2": 11.7, "asymmetry": 0.01, "Vzz_axis": "along b", "isotope": "115In", "quadrupole_coupling_size_MHz": 219, "highest_NQR_line_MHz": 36.5}, "In2": {"Vzz_1e21_V_per_m2": 11.6, "asymmetry": 0.03, "Vzz_axis": "along a", "isotope": "115In", "quadrupole_coupling_size_MHz": 217, "highest_NQR_line_MHz": 36.1}, "In3": {"Vzz_1e21_V_per_m2": 11.8, "asymmetry": 0.03, "Vzz_axis": "along a", "isotope": "115In", "quadrupole_coupling_size_MHz": 221, "highest_NQR_line_MHz": 36.9}}}, "structure": {"cell": {"a": 4.376, "b": 4.431, "c": 8.873}, "sites": [["Y", "2q", 0, 0, 0.2448], ["Zn", "1b", 0.5, 0, 0], ["Zn", "2t", 0.5, 0.5, 0.2358], ["In", "1d", 0.5, 0, 0.5], ["In", "1e", 0, 0.5, 0], ["In", "1g", 0, 0.5, 0.5]], "relaxed_in": "r²SCAN", "starting_structure": "a calculated one from the Alexandria database"}, "ground_state": {"method": "r²SCAN", "program": "dft", "energy_above_hull_meV_per_atom": 92, "magnetic_order": "none"}, "notes_on_the_results": {"notes": ["By Löwdin's projections, In1's p orbital along the axis of Vzz holds 0.67 electrons, and the two across it 0.87 each on average; In2's p orbital along the axis of Vzz holds 0.86 electrons, and the two across it 0.97 each on average; In3's p orbital along the axis of Vzz holds 0.66 electrons, and the two across it 0.85 each on average. These counts move charge from anions to cations, so they compare only between sites with like neighbours, and to about 0.03 electron. In our tests an imbalance of under 0.2 electron followed the gradient poorly.", "At Y, Zn1 and Zn2, a coarser mesh of k-points may change the gradient by up to a quarter, or by 0.04 × 10²¹ V/m² where it is small."]}, "run_times": {"this_property": ["r²SCAN single point with electric field gradients, 2 runs (8 atoms): 23 s (1,000 k-points) and 33 s (2,352 k-points) on 16 vCPUs (Intel Xeon).", "r²SCAN single point (8 atoms, 512 k-points): 52 s on 4 vCPUs (Intel Xeon).", "Together these used 18 vCPU-minutes."]}}